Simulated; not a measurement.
{"formula": "Zr2Pt4AlSi3", "space_group": "P-4m2", "property": "orbital make-up of the electronic states", "method": {"name": "r²SCAN, with Löwdin's projections of the states", "program": "our DFT code", "known_error": "In our tests on 61 crystals, our DFT code and VASP agreed within 0.05 eV on a centre and 1 point on a share nine times in ten, but another choice of orbitals often changes a share by 10 to 60% of itself, and typically moves a centre by 0.1 eV, or by 0.3 for an early metal's d and 0.7 for a metal's p."}, "notes": ["Our DFT code projects the states on free atoms' orbitals, made orthogonal by Löwdin's method, and our own script averages over energy, so counts and shares are approximate.", "A shell's centre is the mean energy of the middle 80% of its filled states, over all its element's atoms, and its marks are the means around their 10% and 90% points. Its count includes its share of the bonds, so a formally empty shell has one too.", "Energies are from the Fermi level, and states are counted down to −12 eV, or −17 for Zr 4d, Al 3p and Si 3p. A shell may have gaps between its marks, so its centre is a mean and needn't be a level. Weight in a distant band can pull a mark far out, and the centre too.", "Densities of states are of both spins, and are converged to about 5%, except beside narrow peaks and in dips. Those at the Fermi level are averaged over about 0.1 eV, so beside a steep edge they take in its tail.", "The rest of the states lies in shells that aren't named, such as most elements' outer s, or in no orbital, as between the atoms. Most metals' empty p shells aren't projected on, so their neighbours' counts and shares take in part of that weight.", "These states are calculated without spin–orbit coupling, which would split Pt 5d."], "values": {"filled_shells": {"Zr 4d": {"electrons_per_atom": 3.0, "centre_eV": -2.52, "lower_mark_eV": -6.9, "upper_mark_eV": -0.4}, "Pt 5d": {"electrons_per_atom": 8.9, "centre_eV": -4.65, "lower_mark_eV": -6.9, "upper_mark_eV": -2.4}, "Al 3p": {"electrons_per_atom": 2.2, "centre_eV": -4.29, "lower_mark_eV": -9.7, "upper_mark_eV": -0.7}, "Si 3p": {"electrons_per_atom": 3.0, "centre_eV": -4.45, "lower_mark_eV": -7.5, "upper_mark_eV": -0.9}}, "states_at_the_fermi_level_per_eV_per_atom": 0.26, "mean_states_per_eV_per_atom_in_ranges_from_the_fermi_level": {"−1.5 to 0 eV": 0.5, "−0.3 to 0 eV": 0.38, "0 to 0.3 eV": 0.29, "0 to 1.5 eV": 0.36}, "shares_at_the_fermi_level_percent": {"Zr 4d": 34, "Pt 5d": 32, "Si 3p": 18, "Al 3p": 6, "the rest": 10}, "states_at_the_fermi_level_per_eV_per_atom_of_its_element": {"Zr 4d": 0.45, "Pt 5d": 0.21, "Al 3p": 0.15, "Si 3p": 0.16}}, "structure": {"cell": {"a": 3.896, "c": 10.752}, "sites": [["Zr", "2g", 0, 0.5, 0.226], ["Pt", "1a", 0, 0, 0], ["Pt", "1b", 0.5, 0.5, 0], ["Pt", "2g", 0, 0.5, 0.6427], ["Al", "1c", 0.5, 0.5, 0.5], ["Si", "1d", 0, 0, 0.5], ["Si", "2g", 0, 0.5, 0.8576]], "relaxed_in": "r²SCAN", "starting_structure": "a calculated one from the Alexandria database"}, "ground_state": {"method": "r²SCAN", "program": "our DFT code", "energy_above_hull_meV_per_atom": 76, "magnetic_order": "none"}, "notes_on_the_results": {"notes": ["Within 1.5 eV of the Fermi level the density of states, per eV and atom and averaged over about 0.1 eV, is highest (0.68) at −1.10 eV. Within 1.5 eV of the Fermi level it is lowest (0.21) at +1.30 eV."]}, "run_times": {"this_property": ["Our DFT code, r²SCAN single point with density of states (10 atoms, 324 k-points, 1,734-point k-mesh for the density of states): 24 s on 16 vCPUs (Intel Xeon)."]}}